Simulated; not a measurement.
{"formula": "TiCrCo", "space_group": "Imma", "property": "magnetic ordering temperature, exchange couplings and magnons", "method": {"name": "r²SCAN linear response, with a classical Monte Carlo", "program": "The DFT code and UppASD 6.0.2"}, "notes": ["The spins are turned slightly, with all the electrons free to relax, and the energy is mapped on E = −Σ J e·e over pairs of unit vectors, so a positive J favours parallel spins.", "The model leaves out anisotropy, which can hold a collinear order against a small gain.", "The Curie–Weiss temperature is much rougher than an ordering temperature, and can have the wrong sign where couplings compete.", "A coupling's neighbours are the number of such pairs that an atom of its first site has, on average.", "The remaining notes are on the crystal's structure and ground state.", "r²SCAN puts the magnetic metals Cr, Fe and Co too low in energy beside many of their compounds, so one that has been made can seem unstable, most of all where that element is among its competing phases.", "r²SCAN can give a metal moments that are too large, or that the real one lacks, and can choose the wrong order."], "caution": "Some of these results are doubtful; see the notes after them.", "values": {"neel_temperature_K": null, "mean_field_temperature_K": null, "curie_weiss_temperature_K": -5.9, "model_keeps_the_order": false, "magnon_bandwidth_meV": null, "mean_spins_with_what_they_induce_μB": {"Cr": 1.0, "Co": 0.52}, "chief_couplings": [{"pair": "Cr–Cr", "distance_Å": 2.3, "neighbours": 2, "spins": "opposed", "J_meV": -97.1}, {"pair": "Cr–Cr", "distance_Å": 4.61, "neighbours": 2, "spins": "parallel", "J_meV": 10.5}, {"pair": "Cr–Cr", "distance_Å": 4.81, "neighbours": 8, "spins": "parallel", "J_meV": {"from": 2.4, "to": 12.8}}, {"pair": "Cr–Co", "distance_Å": 2.4, "neighbours": 2, "spins": "parallel", "J_meV": 21.0}, {"pair": "Cr–Co", "distance_Å": 2.4, "neighbours": 2, "spins": "opposed", "J_meV": 15.2}, {"pair": "Cr–Co", "distance_Å": 4.05, "neighbours": 2, "spins": "opposed", "J_meV": 1.9}, {"pair": "Cr–Co", "distance_Å": 4.05, "neighbours": 2, "spins": "parallel", "J_meV": 1.2}, {"pair": "Cr–Co", "distance_Å": 4.22, "neighbours": 2, "spins": "parallel", "J_meV": 4.1}, {"pair": "Cr–Co", "distance_Å": 4.22, "neighbours": 2, "spins": "opposed", "J_meV": -2.1}, {"pair": "Co–Co", "distance_Å": 2.45, "neighbours": 2, "spins": "opposed", "J_meV": -9.7}, {"pair": "Co–Co", "distance_Å": 4.13, "neighbours": 4, "spins": "opposed", "J_meV": -1.4}]}, "structure": {"cell": {"a": 4.609, "b": 4.902, "c": 6.866}, "sites": [["Ti", "4e", 0, 0.25, 0.6229], ["Cr", "4c", 0.25, 0.25, 0.25], ["Co", "4a", 0, 0, 0]], "relaxed_in": "r²SCAN", "starting_structure": "a calculated one from the Alexandria database"}, "ground_state": {"method": "r²SCAN", "program": "dft", "energy_above_hull_meV_per_atom": 214, "magnetic_order": "antiferromagnetic"}, "notes_on_the_results": {"notes": ["In this calculation it is a metal.", "All of one atom's couplings add up to: Cr +279, Co +47.7 meV. In such a sum each counts as positive where it favours this order. The model fades them out between 12 and 24 Å, and each sum is of the faded ones, though the chief couplings are given whole. Pairs that the crystal's symmetry relates have different couplings in this order, which no Heisenberg model on a rigid lattice would give. One cause may be that the order strains the cell, so that the pairs' lengths differ from those listed by up to 0.02 Å. The couplings are therefore averaged for all but the magnons, and then add up to: Cr +248, Co +17.0 meV. In the model, parallel spins lie 53 meV per spin above this order, with the structure held.", "Cooled in UppASD, the model ends in a spiral or canted state, 1.0 meV per spin below this order. That gain is 1.5% of the cooled state's energy. In that state the Cr–Co pairs at 2.40 Å that are opposed in this order have a mean cosine of 0.00, and the Cr–Co pairs at 2.40 Å that are parallel in this order have a mean cosine of 0.00.", "In a classical Monte Carlo (UppASD) the cooled state orders at 394 K, against 960 K in mean field. Since that state isn't the collinear order that was calculated, neither of its temperatures is given as a value. Couplings from small turns may not hold so far from the calculated order, so they suggest only that turning some spins would lower it. Moments this small change their size as they turn, which the model leaves out, so the temperatures may be wrong by a factor of two or more.", "The response is on a k-mesh of 1,100 points, with a smearing of 0.1 eV.", "A metal's distant couplings converge slowly. In our test on 142 metals of up to 16 atoms, by the force theorem, a k-mesh 1.5 times as fine, with the couplings faded out by 36 Å, changed the mean-field temperature by a median 1%. It changed those stiffnesses and magnon speeds that we would give as values by a median 3%, and one in ten by over 14%, and it reversed the order's stability against small turns in 9 of the metals.", "The remaining notes are on the crystal's structure and ground state.", "In its magnetic order, a distortion strains the crystal by up to 0.9%, which is averaged out in the structure that is given."]}, "run_times": {"this_property": ["r²SCAN single point (6 atoms, 192 k-points, spin-polarised, light settings): 25 s on 4 vCPUs (Intel Xeon).", "r²SCAN single point with exchange couplings (6 atoms, 1,100 k-points, spin-polarised): 27 min on 16 vCPUs (Intel Xeon).", "UppASD, classical Heisenberg Monte Carlo temperature scan with the model's ground state and spin waves (4 spins and 5,930 couplings per cell, supercells of some thousands of spins): 14 min on 4 vCPUs (AMD EPYC).", "Together these used 8.2 vCPU-hours."]}}